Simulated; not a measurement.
{"formula": "DyMoO4Cl", "space_group": "C2/m", "property": "relaxed structure and formation energy", "method": {"name": "r²SCAN", "program": "our DFT code", "known_error": "On compounds of trivalent lanthanides with 4f in the core in our tests, it missed measured volumes by 1.5% and five formation enthalpies by 0.1 eV per atom on average. Its competing phases and elements may have used one too. Put on one zero, their energies agreed within 0.13 meV per atom in nine of ten, but about one magnetic run in fifty ended in another state."}, "notes": ["A learned potential took the relaxation's first steps, and DFT finished it. No distortion of lower symmetry was looked for, except any that an order of spins or orbitals brings, so the crystal may be unstable against one.", "The hull is built from a list of measured and predicted phases of these elements, in the same method. Most of those were relaxed by a learned potential and then loosely by DFT, which in a few left the potential's cell as it was.", "A label such as O1 counts that element's sites, in the structure's order.", "Our list of phases has no other structure of this formula, so none was compared.", "Dy is calculated as trivalent, with its 4f electrons held in the core, so their moment and levels are left out. Its PAW file is pslibrary's, regenerated with an added f projector that was set by agreement with VASP.", "The gap in r²SCAN is usually too narrow, but the 4f levels that are left out, above all Pr's and Tb's, can really lie inside a wide gap, and make the real one narrower still."], "values": {"formation_energy_eV_per_atom": -2.751, "energy_above_hull_meV_per_atom": 0, "band_gap_eV": 2.95, "gap_is_direct": false, "least_direct_gap_eV": 3.3, "density_g_per_cm3": 4.94, "volume_Å3_per_atom": 17.18, "magnetic_order_without_4f_moments": "none", "dimensions_of_bonding": 3, "is_polar": false, "nearest_neighbours_Å": {"Mo–O": 1.74, "Dy–O": 2.28, "Dy–Cl": 2.7}, "neighbours": {"Dy": "6 O at 2.28 to 2.56 Å and 2 Cl at 2.70 and 2.75 Å [DyO₆Cl₂ triangular dodecahedron]", "Mo": "4 O (1 at 1.74, 1 at 1.75 and 2 at 1.79 Å) [MoO₄ tetrahedron, angles 100 to 112°]", "O1": "1 Mo at 1.74 Å and 1 Dy at 2.31 Å", "O2": "1 Mo at 1.75 Å and 1 Dy at 2.30 Å", "O3": "1 Mo at 1.79 Å and 2 Dy at 2.28 and 2.56 Å", "Cl": "2 Dy at 2.70 and 2.75 Å (106° apart)"}, "shortest_distances_of_other_pairs_Å": {"Dy–Mo": 3.3, "Mo–Mo": 3.9}, "lowest_mixture_of_other_formulas": [{"formula": "Dy2Mo3O12", "space_group": "C2/c", "share_of_atoms": 0.809, "formation_energy_eV_per_atom": -2.743, "structure_is_from": "the Materials Project"}, {"formula": "DyCl3", "space_group": "Cmcm", "share_of_atoms": 0.191, "formation_energy_eV_per_atom": -2.627, "structure_is_from": "the Materials Project"}], "energy_above_that_mixture_meV_per_atom": -30}, "structure": {"cell": {"a": 10.223, "b": 7.224, "c": 6.82, "beta": 107.25}, "sites": [["Dy", "4i", 0.2229, 0, 0.1105], ["Mo", "4i", 0.3625, 0, 0.7315], ["O", "4i", 0.2953, 0, 0.4654], ["O", "4i", 0.4584, 0, 0.2007], ["O", "8j", 0.1997, 0.3106, 0.1529], ["Cl", "4i", 0.0092, 0, 0.7636]], "relaxed_in": "r²SCAN", "before_relaxation": {"source": "a calculated one from the Materials Project", "space_group": "C2/m", "cell": {"a": 10.311, "b": 7.33, "c": 6.927, "beta": 107.26}, "sites": [["Dy", "4i", 0.2218, 0, 0.1127], ["Mo", "4i", 0.3622, 0, 0.731], ["O", "4i", 0.2933, 0, 0.4646], ["O", "4i", 0.4572, 0, 0.2024], ["O", "8j", 0.1995, 0.3094, 0.1529], ["Cl", "4i", 0.0105, 0, 0.7675]]}}, "notes_on_the_results": {"notes": ["The formation energy is relative to hcp Dy (with weak ferromagnetic 5d moments in r²SCAN; another order or stacking of that metal may lie slightly lower), bcc Mo, O₂ molecules and Cl₂ molecules.", "The relaxed crystal is itself among the listed phases, one from the Materials Project, and the Materials Project or the COD lists a sample in its space group.", "Formation energies here have false steps from one lanthanide to the next. In our tests against measurement, and relative to La₂O₃, the sesquioxides in plain r²SCAN are bound too weakly by 0.4 eV for each Pr, 0.25 for Nd and 0.1 for Sm, and too strongly for Tb to Tm. The steps are smaller in alloys. The energy above the hull mostly cancels these steps. These calculations overstate the lanthanides' contraction. In our r²SCAN tests against measured cells, insulators' volumes were typically 2% too large with Pr or Nd and 1 to 2% too small with Dy to Tm, against 0.5% too large with Y, La or Lu.", "No moments survive from a start with parallel spins.", "The band gap is indirect, from the zone-boundary point k = (0.5, 0.5, 0) to the zone-boundary point k = (0, 0, 0.5). The least direct gap lies at a point near k = (0.03, 0.02, 0.08). Here k is in the reciprocal axes of the conventional cell."]}, "run_times": {"relaxation_and_ground_state": ["Our DFT code, r²SCAN single point (14 atoms, 48 k-points, spin-polarised): 11 s on 4 vCPUs (AMD EPYC).", "Our DFT code, r²SCAN single point (14 atoms, 180 k-points): 8 s on 16 vCPUs (AMD EPYC).", "Our DFT code, r²SCAN relaxation (14 atoms, 48 k-points, 6 steps): 9 s on 16 vCPUs (AMD EPYC).", "Our DFT code, r²SCAN single point with band energies, 2 runs (14 atoms, 48 k-points): 7 s (bands at 107 k-points) and 7 s (bands at 66 k-points) on 16 vCPUs (AMD EPYC).", "Our DFT code, r²SCAN single point with band energies (14 atoms, 48 k-points, bands at 26 k-points): 11 s on 4 vCPUs (AMD EPYC).", "Together these used 9.7 vCPU-minutes."]}}